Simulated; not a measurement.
{"formula": "Sr6Rh2Pd", "space_group": "P-31m", "property": "relaxed structure and formation energy", "method": {"name": "r²SCAN", "program": "dft", "known_error": "On alloys and other crystals with few anions or none in our tests, it missed measured formation enthalpies by 0.05 eV per atom and volumes by 1.5% on average. Its competing phases and elements may have used any of our builds. Put on one zero, their energies agreed within 0.13 meV per atom in nine of ten, but about one magnetic run in fifty ended in another state."}, "notes": ["A learned potential took the relaxation's first steps, and DFT finished it. No distortion of lower symmetry was looked for, except any that an order of spins or orbitals brings, so the crystal may be unstable against one.", "The hull is built from a list of measured and predicted phases of these elements, in the same method. Most of those were relaxed by a learned potential and then loosely by DFT, which in a few left the potential's cell as it was.", "In our tests the cohesive energies of 22 transition metals missed by 0.4 eV per atom on average, and a compound carries its elements' errors in proportion.", "The states at the Fermi level are averaged over about 0.1 eV.", "The formation energy is relative to fcc Sr (ferromagnetic in r²SCAN, unlike the real metal; the moments lower that metal by about 8 meV per Sr atom), fcc Rh and fcc Pd (ferromagnetic in r²SCAN, unlike the real metal; the moments lower that metal by about 10 meV per Pd atom).", "Our list of phases has no other structure of this formula, so none was compared."], "values": {"formation_energy_eV_per_atom": -0.238, "energy_above_hull_meV_per_atom": 56, "cohesive_energy_eV_per_atom": 3.1, "band_gap_eV": 0.0, "states_at_fermi_level_per_eV_per_atom": 0.45, "unenhanced_sommerfeld_coefficient_mJ_per_K2_per_mol_of_atoms": 1.06, "density_g_per_cm3": 4.21, "volume_Å3_per_atom": 36.69, "magnetic_order": "none", "dimensions_of_bonding": 3, "is_polar": false, "nearest_neighbours_Å": {"Sr–Rh": 2.95, "Sr–Pd": 3.11}, "neighbours": {"Sr": "2 Rh at 2.95 Å and 1 Pd at 3.11 Å", "Rh": "6 Sr at 2.95 Å [octahedron]", "Pd": "6 Sr at 3.11 Å [octahedron]"}, "lowest_mixture_of_other_formulas": [{"formula": "Sr5Rh2", "space_group": "C2/c", "share_of_atoms": 0.681, "formation_energy_eV_per_atom": -0.195, "structure_is_from": "Alexandria"}, {"formula": "Sr3Pd2", "space_group": "R-3", "share_of_atoms": 0.278, "formation_energy_eV_per_atom": -0.538, "structure_is_by_analogy": true}, {"formula": "SrRh2", "space_group": "Fd-3m", "share_of_atoms": 0.042, "formation_energy_eV_per_atom": -0.278, "structure_is_from": "the Materials Project"}], "energy_above_that_mixture_meV_per_atom": 56}, "structure": {"cell": {"a": 7.366, "c": 7.027}, "sites": [["Sr", "6k", 0.3392, 0, 0.2374], ["Rh", "2c", "1/3", "2/3", 0], ["Pd", "1b", 0, 0, 0.5]], "relaxed_in": "r²SCAN", "before_relaxation": {"source": "a calculated one from the Alexandria database", "space_group": "P-31m", "cell": {"a": 7.407, "c": 7.028}, "sites": [["Sr", "6k", 0.3393, 0, 0.239], ["Rh", "2c", "1/3", "2/3", 0], ["Pd", "1b", 0, 0, 0.5]]}}, "notes_on_the_results": {"notes": ["No lower state came from starting with parallel spins. The relaxation ended with a net 0.17 μB in its cell of 9 atoms, which counts as only a trace, so the final run had no spin."]}, "run_times": {"relaxation_and_ground_state": ["The learned potential PET-MAD, first guess at the structure, which DFT may not use (9 atoms): 14 s on 4 vCPUs (AMD EPYC).", "r²SCAN single point, 4 runs (9 atoms): from 10 s (5×5×5 k-mesh, light settings) to 27 s (4×4×4 k-mesh, spin-polarised) on 4 vCPUs (AMD EPYC), summing to 72 s.", "r²SCAN relaxation, 2 runs (9 atoms): 8 s (7×7×7 k-mesh, 2 steps) and 23 s (150 k-points, spin-polarised, 5 steps) on 16 vCPUs (AMD EPYC).", "r²SCAN single point with band energies (9 atoms, 150 k-points, bands at 95 k-points): 7 s on 16 vCPUs (AMD EPYC).", "Together these used 16 vCPU-minutes."]}}